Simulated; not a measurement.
{"reaction": "LaCp3 + NH3 → LaCp2(NH2) + CpH", "what": "Exchange of Cp in tris(cyclopentadienyl)lanthanum with NH3, in the gas", "ligands": {"Cp": "cyclopentadienyl", "NH2": "amido"}, "about": "Each species is calculated as one uncharged molecule in vacuum, in its lowest form found, whatever its form in a real solid, liquid or vapour. Molecules are chosen to fill series, and some have never been made.", "series": ["Exchange of Cp in MCp3 with NH3, in the gas", "Exchange of X in LaX3 with NH3, in the gas", "Exchange of Cp in LaCp3 with a co-reactant, in the gas"], "method": {"program": "The DFT code, in Gaussian basis sets, with all electrons and scalar relativity (X2C).", "structures": "Shapes, conformers and spins were searched with the learned potential OrbMol-v2. The lowest few of each spin were then relaxed in PBE0-D3(BJ), which also gave the harmonic vibrations. That used x2c-TZVPPall on C and H, and the energies' basis on other atoms.", "energies": "Single points on those structures, each with a search for lower electronic states, in x2c-TZVPPall (quadruple zeta from K on) with added diffuse functions, and with no counterpoise correction. Open shells are unrestricted, and so is a singlet where that lowers it. Each species has the spin that is lowest in ωB97M-V, which is the main method. ωB97M(2) is a double hybrid.", "CCSD(T)": "On restricted Hartree–Fock orbitals, in x2c-TZVPPall, plus MP2's change on going to x2c-QZVPPall with added diffuse functions. Hf to Hg instead have cc-pwCVTZ-PP and cc-pwCVQZ-PP, with core potentials. The valence is correlated, with any shells just under it, and the rest is frozen. It isn't extrapolated to a complete basis.", "thermal_terms": "An ideal gas at 1 bar, of rigid rotors with PBE0-D3(BJ)'s unscaled harmonic vibrations. The entropy of modes under about 100 cm⁻¹ is damped by Grimme's formula. Only one conformer counts, so entropies and free energies of floppy molecules are rough. All the methods share these terms, and the spin–orbit shift.", "charges_and_bond_orders": "Intrinsic charges and spin populations come from the DFT code's own form of intrinsic atomic orbitals, and bond orders are Wiberg–Mayer indices in similar orbitals.", "spin_orbit_coupling": "Its shift is that of self-consistent two-component PBE0, in a triple-zeta basis with spin–orbit core potentials on heavy atoms. A light degenerate radical has its first-order lowering instead, and a free F, Cl or Br atom has its hydride's shift plus that lowering (an atom's from the DFT code's built-in PBE atom)."}, "check_against_measurements": "This reaction counts as unchecked, as the check had too few cases like it. On 30 measured exchange enthalpies (nearly all the mean, per ligand, of replacing all of a centre's halides, methyls or hydrides with HF or water), ωB97M-V is off by a mean of 5 kJ/mol (11%), and passes the marks that were set beforehand.", "check_of_the_search": "Of 139 random reactions that were searched again, with 2.5 times the effort and other random starts, 0 of 263 species and 2 of 32 saddles came out over 4 kJ/mol lower. The largest fall in a barrier was 41 kJ/mol (13%). The reaction enthalpies moved by a mean of 0.1 kJ/mol (0.04%). That leaves out 1 whose repeat hadn't ended.", "products_less_reactants": {"enthalpy_at_298_K_kJ_per_mol": {"ωB97M-V": 134.2, "PBE0-D3(BJ)": 130.3, "r²SCAN-D4": 128.6, "ωB97M(2)": 137.7, "CCSD(T)": 130.9}, "agreement": "The 5 values agree on its sign. They span 9 kJ/mol, or 7% of ωB97M-V's.", "its_parts_kJ_per_mol": {"ωB97M-V electronic energy": 141.2, "spin–orbit shift": -0.2, "PBE0-D3(BJ) zero-point energy": -5.5, "heating to 298 K": -1.3}, "PBE0-D3(BJ)_entropy_at_298_K_J_per_mol_K": 69, "ωB97M-V_Gibbs_energy_at_1_bar_kJ_per_mol": {"298 K": 114, "500 K": 100, "700 K": 85}, "D3(BJ)_dispersion's_part_of_PBE0's_value_kJ_per_mol": 15.7}, "barrier": {"path": "One step, in the reactant's spin, in which one molecule of the co-reactant binds to the centre, and passes a hydrogen to the leaving ligand's donor atom. No other mechanism was searched, and one may be faster. Any complex of the two reactants isn't calculated here. Where a Lewis acid meets a base such as NH3 or H2O, the barrier from their complex can be higher by 100 kJ/mol or more.", "search": "It's the lowest found in 32 tries with the learned potential OrbMol-v2, refined in PBE0-D3(BJ). Only the potential's own saddle, which lies close by, was followed downhill to both sides.", "check_against_measurements": "This kind of step is unchecked, as the check had no such case. A check on 9 measured activation energies (of β-hydride elimination from alkyls of B, Al and Ga, and of the decay of SiH4, Si2H6 and GeH4) missed its marks, as only 5 gave a saddle in PBE0. With ωB97M-V added for such saddles, 9 of the same cases give one, and ωB97M-V is off by a mean of 10 kJ/mol (6.3%), and most on Si2H6, whose saddle lies under its products. Its changes between like molecules are 83% off, and too few are clear for a verdict.", "notes": ["In enthalpy the saddle lies below the separate products, so parting those takes more than this barrier."], "from_the_separate_reactants_to_the_saddle_without_tunnelling": {"enthalpy_at_298_K_kJ_per_mol": {"ωB97M-V": 93.0, "PBE0-D3(BJ)": 82.8, "r²SCAN-D4": 71.0, "ωB97M(2)": 94.6, "CCSD(T)": 90.5}, "agreement": "The 5 values agree on its sign. They span 24 kJ/mol, or 25% of ωB97M-V's.", "its_parts_kJ_per_mol": {"ωB97M-V electronic energy": 104.2, "spin–orbit shift": -0.1, "PBE0-D3(BJ) zero-point energy": -7.8, "heating to 298 K": -3.2}, "PBE0-D3(BJ)_entropy_at_298_K_J_per_mol_K": -133, "ωB97M-V_Gibbs_energy_at_1_bar_kJ_per_mol": {"298 K": 133, "500 K": 161, "700 K": 188}, "D3(BJ)_dispersion's_part_of_PBE0's_value_kJ_per_mol": -13.7}, "saddle_in_PBE0-D3(BJ)": {"imaginary_wavenumber_cm⁻¹": 442, "breaking": [{"bond": "N–H", "length_Å": 1.666, "order": 0.22}, {"bond": "La–C", "length_Å": 3.099, "order": 0.06}], "forming": [{"bond": "C–H", "length_Å": 1.23, "order": 0.59}, {"bond": "La–N", "length_Å": 2.386, "order": 0.7}], "moving_hydrogen's_intrinsic_charge_e": 0.24, "centre's_intrinsic_charge_e": 1.14, "atoms_Å": "La 0.000 0.000 0.000; C -1.707 1.482 -1.661; C -1.272 0.406 -2.459; C 0.090 0.609 -2.759; C 0.499 1.803 -2.139; C -0.611 2.342 -1.457; H -2.708 1.626 -1.280; H -1.879 -0.421 -2.797; H 0.708 -0.042 -3.360; H 1.486 2.237 -2.187; H -0.627 3.269 -0.899; C 2.827 -0.028 1.270; C 2.915 1.219 0.508; C 2.067 2.137 1.056; C 1.453 1.556 2.226; C 1.925 0.283 2.380; H 3.748 -0.566 1.498; H 3.512 1.353 -0.382; H 1.872 3.130 0.678; H 0.738 2.052 2.868; H 1.661 -0.405 3.170; C -1.541 -2.264 0.648; C -2.474 -1.244 0.388; C -2.387 -0.298 1.431; C -1.405 -0.742 2.337; C -0.877 -1.953 1.851; H -1.366 -3.133 0.031; H -3.146 -1.197 -0.455; H -2.990 0.594 1.531; H -1.118 -0.246 3.253; H -0.107 -2.548 2.322; N 1.500 -1.748 -0.624; H 2.329 -0.869 0.523; H 2.126 -1.752 -1.420; H 1.381 -2.714 -0.344"}}, "rates": {"method": "Transition-state theory for this one path, with no tunnelling or recrossing, for a free precursor molecule in 100 Pa of the co-reactant. It's capped where the step or its reverse would outrun the collisions of hard spheres 5 Å across. Where the two bind by over about 90 kJ/mol, most of the precursor can be held as their complex, and reacts more slowly than this. It's the forward rate alone, in the high-pressure limit, so a small molecule at a reactor's pressure can be far slower, and a surface far faster. The rates aren't checked against measurements, and an error of 10 kJ/mol changes one 8-fold at 300 °C. The methods share their entropies, whose error can be tenfold too, and isn't in the spread.", "200 °C": {"log10_of_the_rate_per_s": {"ωB97M-V": -7.3, "PBE0-D3(BJ)": -6.2, "r²SCAN-D4": -4.9, "ωB97M(2)": -7.5, "CCSD(T)": -7.1}, "spread_across_methods_in_powers_of_ten": 2.6, "in_ωB97M-V": {"set_by": "the saddle", "ΔH_kJ_per_mol": 94, "log10_of_the_prefactor_of_exp(−ΔH/RT)_per_s": 3.1}}, "300 °C": {"log10_of_the_rate_per_s": {"ωB97M-V": -5.5, "PBE0-D3(BJ)": -4.6, "r²SCAN-D4": -3.5, "ωB97M(2)": -5.6, "CCSD(T)": -5.3}, "spread_across_methods_in_powers_of_ten": 2.1, "in_ωB97M-V": {"set_by": "the saddle", "ΔH_kJ_per_mol": 95, "log10_of_the_prefactor_of_exp(−ΔH/RT)_per_s": 3.2}}, "400 °C": {"log10_of_the_rate_per_s": {"ωB97M-V": -4.2, "PBE0-D3(BJ)": -3.4, "r²SCAN-D4": -2.5, "ωB97M(2)": -4.3, "CCSD(T)": -4.0}, "spread_across_methods_in_powers_of_ten": 1.8, "in_ωB97M-V": {"set_by": "the saddle", "ΔH_kJ_per_mol": 96, "log10_of_the_prefactor_of_exp(−ΔH/RT)_per_s": 3.3}}}, "species": [{"species": "LaCp3", "name": "tris(cyclopentadienyl)lanthanum", "formula": "C15H15La", "spin": "singlet", "starts_relaxed": {"by the learned potential": 32, "by DFT, until clearly higher": 1}, "in_PBE0-D3(BJ)": {"bonds_to_the_centre": [{"ligand": "Cp", "count": 3, "binds": "by 5 of its 5 possible donor atoms", "distances_Å": {"La–C": [2.808, 2.81, 2.814, 2.815, 2.832]}, "sum_of_those_bonds'_orders": 1.06, "ligand's_intrinsic_charge_e": -0.38}], "angles_degrees": {"Cp–La–Cp": [120]}, "centre's_charge_e": {"intrinsic": 1.15, "Bader": 1.88}, "dipole_moment_D": 0.01, "highest_filled_level_eV": -5.94, "orbital_gap_eV": 4.54, "zero_point_energy_kJ_per_mol": 657.5, "entropy_at_298_K_J_per_mol_K": 501, "strongest_harmonic_infrared_bands_[cm⁻¹,km/mol]": [[230, 32], [263, 60], [783, 587], [793, 90], [1039, 93]], "atoms_Å": "La 0.000 0.000 0.000; C -1.678 0.941 -2.046; C -0.981 -0.130 -2.630; C 0.368 0.259 -2.779; C 0.499 1.575 -2.300; C -0.761 1.994 -1.834; H -2.733 0.961 -1.811; H -1.404 -1.080 -2.923; H 1.156 -0.336 -3.221; H 1.406 2.159 -2.287; H -0.994 2.967 -1.423; C 2.585 -0.332 1.067; C 2.692 0.777 0.198; C 1.975 1.843 0.767; C 1.424 1.395 1.987; C 1.813 0.057 2.177; H 3.047 -1.299 0.923; H 3.238 0.803 -0.733; H 1.873 2.835 0.350; H 0.839 1.990 2.676; H 1.560 -0.564 3.022; C -1.232 -2.513 0.309; C -2.313 -1.632 0.126; C -2.390 -0.798 1.256; C -1.367 -1.179 2.152; C -0.651 -2.237 1.567; H -0.924 -3.291 -0.376; H -2.965 -1.597 -0.734; H -3.130 -0.027 1.427; H -1.177 -0.741 3.121; H 0.187 -2.757 2.007"}}, {"species": "NH3", "name": "ammonia", "formula": "H3N", "smiles": "N", "spin": "singlet"}, {"species": "LaCp2(NH2)", "name": "amidobis(cyclopentadienyl)lanthanum", "formula": "C10H12LaN", "spin": "singlet", "starts_relaxed": {"by the learned potential": 32, "by DFT, until clearly higher": 3}, "in_PBE0-D3(BJ)": {"bonds_to_the_centre": [{"ligand": "Cp", "count": 2, "binds": "by 5 of its 5 possible donor atoms", "distances_Å": {"La–C": [2.818, 2.819, 2.823, 2.824, 2.826]}, "sum_of_those_bonds'_orders": 1.01, "ligand's_intrinsic_charge_e": -0.42}, {"ligand": "NH2", "count": 1, "distances_Å": {"La–N": 2.268}, "bond_order": 1.07, "relaxed_force_constant_N_per_m": 185, "ligand's_intrinsic_charge_e": -0.36}], "angles_degrees": {"Cp–La–Cp": [137], "Cp–La–N": [111]}, "centre's_charge_e": {"intrinsic": 1.2, "Bader": 1.96}, "dipole_moment_D": 0.1, "highest_filled_level_eV": -6.34, "orbital_gap_eV": 5.12, "zero_point_energy_kJ_per_mol": 498.8, "entropy_at_298_K_J_per_mol_K": 488, "strongest_harmonic_infrared_bands_[cm⁻¹,km/mol]": [[482, 125], [495, 126], [783, 391], [1038, 75], [1530, 48]], "atoms_Å": "La 0.000 0.000 0.000; C 2.200 -1.512 0.922; C 1.150 -1.828 1.811; C 0.197 -2.592 1.109; C 0.648 -2.734 -0.218; C 1.890 -2.071 -0.330; H 3.090 -0.949 1.164; H 1.105 -1.566 2.859; H -0.715 -3.003 1.518; H 0.151 -3.290 -1.001; H 2.503 -2.016 -1.219; C -2.143 1.594 -0.921; C -2.618 0.268 -1.010; C -2.801 -0.220 0.299; C -2.423 0.796 1.197; C -2.021 1.920 0.442; H -1.921 2.248 -1.752; H -2.844 -0.265 -1.924; H -3.174 -1.199 0.566; H -2.472 0.740 2.276; H -1.692 2.869 0.840; N 1.450 1.577 -0.745; H 2.455 1.485 -0.839; H 1.224 2.519 -1.044"}}, {"species": "CpH", "name": "cyclopentadiene", "formula": "C5H6", "smiles": "C1=CCC=C1", "spin": "singlet"}], "run_times": ["search over shapes, conformers and spins, with the learned potential OrbMol-v2, 4 runs (4 to 31 atoms): 11 to 206 s each on 4 vCPUs (AMD EPYC, Intel Xeon).", "PBE0-D3(BJ) relaxations and vibrations, in the DFT code, 2 runs (24 to 31 atoms): 278 to 290 s each on 16 vCPUs (AMD EPYC).", "single points in four functionals, with PBE0's charges and bond orders, in the DFT code, 3 runs (24 to 35 atoms): 130 to 220 s each on 16 vCPUs (AMD EPYC).", "PBE0-D3(BJ) relaxations and vibrations, in the DFT code, 2 runs (4 to 11 atoms): 7 to 23 s each on 4 vCPUs (AMD EPYC).", "single points in four functionals, with PBE0's charges and bond orders, in the DFT code, 2 runs (4 to 11 atoms): 15 to 40 s each on 4 vCPUs (AMD EPYC).", "PBE0 single points without and with spin–orbit coupling, in the DFT code, 2 runs (31 to 35 atoms): 15 to 21 s each on 16 vCPUs (AMD EPYC).", "CCSD(T) in a triple-zeta basis, and MP2 in a quadruple-zeta one, in the DFT code, 2 runs (31 to 35 atoms): 145 s each on one H200.", "PBE0 single points without and with spin–orbit coupling, in the DFT code, 2 runs (4 to 11 atoms): 3 to 6 s each on 4 vCPUs (AMD EPYC).", "CCSD(T) in a triple-zeta basis, and MP2 in a quadruple-zeta one, in the DFT code (4 atoms): 3 s on 4 vCPUs (AMD EPYC).", "PBE0 single points without and with spin–orbit coupling, in the DFT code (24 atoms): 17 s on 8 vCPUs (AMD EPYC).", "CCSD(T) in a triple-zeta basis, and MP2 in a quadruple-zeta one, in the DFT code (24 atoms): 48 s on one H100.", "CCSD(T) in a triple-zeta basis, and MP2 in a quadruple-zeta one, in the DFT code (11 atoms): 24 s on 8 vCPUs (AMD EPYC).", "search for the saddle point, with the learned potential OrbMol-v2 (35 atoms): 1,220 s on 4 vCPUs (AMD EPYC).", "PBE0-D3(BJ) saddle search and vibrations, in the DFT code (35 atoms): 320 s on 16 vCPUs (AMD EPYC)."]}